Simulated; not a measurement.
{"formula": "LaY3S4", "space_group": "Cmmm", "property": "electric field gradients and quadrupole couplings", "method": {"name": "r²SCAN", "program": "dft", "known_error": "In our tests on 74 crystals, 83 quadrupole couplings of various elements lay typically 10% from the measured ones, and within 25% four times in five, though small ones can be far off."}, "notes": ["The gradients are for atoms at rest. Vzz is the tensor's principal value of largest size. A coupling is the size of eQVzz/h, for the isotope's tabulated quadrupole moment Q (Stone, IAEA, INDC(NDS)-0833, 2021). A site's number counts its element's sites in the structure's order."], "caution": "Some of these results are doubtful; see the notes after them.", "structure": {"cell": {"a": 7.982, "b": 11.243, "c": 3.957}, "sites": [["La", "2a", 0, 0, 0], ["Y", "2b", 0.5, 0, 0], ["Y", "4f", 0.25, 0.25, 0.5], ["S", "4h", 0.2637, 0, 0.5], ["S", "4i", 0, 0.2567, 0]], "relaxed_in": "r²SCAN", "starting_structure": "a calculated one from the Alexandria database"}, "values": {"sites": {"La": {"Vzz_1e21_V_per_m2": 1.27, "asymmetry": 1.0, "isotope": "139La", "quadrupole_coupling_size_MHz": 6.35, "highest_NQR_line_MHz": 1.21}, "Y1": {"Vzz_1e21_V_per_m2": -0.52, "asymmetry": 0.36}, "Y2": {"Vzz_1e21_V_per_m2": -0.52, "asymmetry": 0.13}, "S1": {"Vzz_1e21_V_per_m2": 1.92, "asymmetry": 0.15, "isotope": "33S", "quadrupole_coupling_size_MHz": 3.22, "highest_NQR_line_MHz": 1.62}, "S2": {"Vzz_1e21_V_per_m2": -1.87, "asymmetry": 0.18, "isotope": "33S", "quadrupole_coupling_size_MHz": 3.14, "highest_NQR_line_MHz": 1.58}}}, "ground_state": {"method": "r²SCAN", "program": "dft", "energy_above_hull_meV_per_atom": 14, "magnetic_order": "none"}, "notes_on_the_results": {"notes": ["At La, a coarser mesh of k-points changes the gradient by 6%.", "At Y1, Y2, S1 and S2, a coarser mesh of k-points may change the gradient by up to a quarter, or by 0.04 × 10²¹ V/m² where it is small.", "Where the asymmetry is near 1, Vzz's sign and axis say little."]}, "run_times": {"this_property": ["r²SCAN single point with electric field gradients, 2 runs (8 atoms): 10 s (1,024 k-points) and 16 s (2,376 k-points) on 16 vCPUs (AMD EPYC)."]}}